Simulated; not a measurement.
{"formula": "BaSr3Pt8", "space_group": "R3m", "property": "orbital make-up of the electronic states", "method": {"name": "r²SCAN, with Löwdin's projections of the states", "program": "our DFT code", "known_error": "In our tests on 61 crystals, our DFT code and VASP agreed within 0.05 eV on a centre and 1 point on a share nine times in ten, but another choice of orbitals often changes a share by 10 to 60% of itself, and typically moves a centre by 0.1 eV, or by 0.3 for an early metal's d and 0.7 for a metal's p."}, "notes": ["Our DFT code projects the states on free atoms' orbitals, made orthogonal by Löwdin's method, and our own script averages over energy, so counts and shares are approximate.", "A shell's centre is the mean energy of the middle 80% of its filled states, over all its element's atoms, and its marks are the means around their 10% and 90% points. Its count includes its share of the bonds, so a formally empty shell has one too.", "Energies are from the Fermi level, and states are counted down to −12 eV, or −17 for Ba 5p. A shell may have gaps between its marks, so its centre is a mean and needn't be a level. Weight in a distant band can pull a mark far out, and the centre too.", "Densities of states are of both spins, and are converged to about 5%, except beside narrow peaks and in dips. Those at the Fermi level are averaged over about 0.1 eV, so beside a steep edge they take in its tail.", "The rest of the states lies in shells that aren't named, such as most elements' outer s, or in no orbital, as between the atoms. Most metals' empty p shells aren't projected on, so their neighbours' counts and shares take in part of that weight.", "The empty d shells of Ba and Sr are projected on for the shares, and not for the counts.", "The d shells of Ba and Sr are wide enough to take in part of the neighbours' states, so their weight at the Fermi level can be too high.", "These states are calculated without spin–orbit coupling, which would split Ba 5p and Pt 5d."], "values": {"filled_shells": {"Ba 5p": {"electrons_per_atom": 5.9, "centre_eV": -13.56, "lower_mark_eV": -13.6, "upper_mark_eV": -12.1}, "Pt 5d": {"electrons_per_atom": 9.2, "centre_eV": -3.17, "lower_mark_eV": -5.0, "upper_mark_eV": -1.4}}, "states_at_the_fermi_level_per_eV_per_atom": 0.58, "mean_states_per_eV_per_atom_in_ranges_from_the_fermi_level": {"−1.5 to 0 eV": 0.53, "−0.3 to 0 eV": 0.45, "0 to 0.3 eV": 0.67, "0 to 1.5 eV": 0.41}, "shares_at_the_fermi_level_percent": {"Pt 5d": 59, "Sr 4d": 11, "Ba 5d": 5, "the rest": 25}, "states_at_the_fermi_level_per_eV_per_atom_of_its_element": {"Ba 5d": 0.36, "Sr 4d": 0.25, "Pt 5d": 0.51}}, "structure": {"cell": {"a": 5.556, "c": 27.283}, "sites": [["Ba", "3a", 0, 0, 0], ["Sr", "3a", 0, 0, 0.1253], ["Sr", "3a", 0, 0, 0.5002], ["Sr", "3a", 0, 0, 0.6249], ["Pt", "3a", 0, 0, 0.3123], ["Pt", "3a", 0, 0, 0.8129], ["Pt", "9b", 0.166, 0.834, 0.3975], ["Pt", "9b", 0.1677, 0.8323, 0.8946]], "relaxed_in": "r²SCAN", "starting_structure": "a calculated one from the Alexandria database"}, "ground_state": {"method": "r²SCAN", "program": "our DFT code", "energy_above_hull_meV_per_atom": 6, "magnetic_order": "none"}, "notes_on_the_results": {"notes": ["Within 1.5 eV of the Fermi level the density of states, per eV and atom and averaged over about 0.1 eV, is highest (1.25) at −1.40 eV. Within 1.5 eV of the Fermi level it is lowest (0.19) at +0.70 eV."]}, "run_times": {"this_property": ["Our DFT code, r²SCAN single point with density of states, 2 runs (12 atoms, 8×8×8 k-mesh, 14×14×14 k-mesh for the density of states): 1.7 to 2.0 min each on 16 vCPUs (AMD EPYC).", "Of these, the runs added for the analysis of the shells (methods run: r²SCAN) used 32 vCPU-minutes.", "Of these, the runs added for the analysis of the Fermi level (methods run: r²SCAN) used 27 vCPU-minutes.", "A calculation may also rest on runs that weren't added for it."]}}